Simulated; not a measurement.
{"formula": "Cs3LaTm2Se6", "space_group": "C2/m", "property": "effective masses", "method": {"name": "r²SCAN+rVV10 without spin–orbit coupling or phonons, as the bare bands' conductivity masses, averaged over each edge's carriers at 300 K", "program": "Our DFT code and BoltzTraP2 26.3.1", "known_error": "We have no test with 4f electrons in the core, and in our tests against HSE06 with spin–orbit coupling, r²SCAN's mean masses were 8% off for the electrons of 12 semiconductors and 13% off for the holes of nine, which were mostly too light."}, "notes": ["A carrier's mass is the harmonic mean over directions.", "The distance to the next band is the least at one k-point, among the states within 0.1 eV of the edge.", "Real 4f levels, which are left out, can lie within the gap, and then take the place of a band edge.", "Coordinates of k are in the reciprocal axes of the conventional cell.", "The remaining notes are on the crystal's structure and ground state.", "Tm is calculated as trivalent, with its 4f electrons held in the core, so their moment and levels are left out. Its PAW file is pslibrary's, regenerated with an added f projector that was set by agreement with VASP.", "Tm's empty 4f level may really lie below the conduction band, and narrow the gap.", "The gap in r²SCAN+rVV10 is usually too narrow, unless a real 4f level lies inside it."], "structure": {"cell": {"a": 7.364, "b": 12.751, "c": 8.662, "beta": 106.48}, "sites": [["Cs", "2a", 0, 0, 0], ["Cs", "4g", 0, 0.3371, 0], ["La", "2d", 0, 0.5, 0.5], ["Tm", "4h", 0, 0.167, 0.5], ["Se", "4i", 0.2128, 0, 0.6859], ["Se", "8j", 0.2373, 0.3254, 0.6876]], "relaxed_in": "r²SCAN+rVV10", "starting_structure": "a calculated one from the Alexandria database"}, "values": {"electron_mass_mₑ": 0.5, "electron_masses_by_direction_mₑ": {"along b": 0.47, "at 6° from a": 0.48, "at 6° from the normal to the ab plane": 0.57}, "electron_density_of_states_mass_mₑ": 1.2, "effective_density_of_conduction_states_at_300_K_per_cm3": 3.3e+19, "conduction_bottom_at": "zone-boundary point k = (0, 1, 0)", "distance_to_the_next_conduction_band_eV": 0.47, "hole_mass_mₑ": 0.9, "hole_masses_by_direction_mₑ": {"along a": 0.64, "along b": 0.65, "normal to the ab plane": 4.2}, "hole_density_of_states_mass_mₑ": 1.6, "effective_density_of_valence_states_at_300_K_per_cm3": 5.2e+19, "valence_top_at": "Γ", "distance_to_the_next_valence_band_eV": 0.0}, "ground_state": {"method": "r²SCAN+rVV10", "program": "our DFT code", "energy_above_hull_meV_per_atom": 9, "magnetic_order_without_4f_moments": "none"}, "notes_on_the_results": {"notes": ["Two bands meet at the valence top, to within 5 meV."]}, "run_times": {"this_property": ["Our DFT code, r²SCAN+rVV10 single point with band energies, 6 runs (12 atoms, 3×3×3 k-mesh): from 16 s (bands at 55 k-points) to 68 s (bands at 320 k-points) on 16 vCPUs, summing to 3.2 min.", "BoltzTraP2, band interpolation and Boltzmann transport (12 atoms, 6 bands, 628 irreducible k-points): 29 s on 4 vCPUs (Intel Xeon).", "Together these used 53 vCPU-minutes."]}}